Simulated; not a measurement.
{"formula": "CuInS2", "space_group": "I-42d", "property": "relaxed structure and ground state", "method": {"name": "r²SCAN+D4", "program": "dft", "in_general": "The crystal is relaxed with density functional theory in a plane-wave PAW code, using r²SCAN+D4, with spin. That is r²SCAN, a meta-GGA functional, with the D4 correction for dispersion forces. DFT starts from a learned potential's guess (PET-MAD or PET-OMat) where that lies near the starting structure, and from the starting structure too where the guess goes far. A few collinear magnetic orders are tried wherever a moment survives, and the relaxation keeps the starting symmetry unless such an order lowers it. All this is at 0 K, for perfectly ordered crystals, without zero-point energy, spin–orbit coupling or a Hubbard U. D4 adds an attraction between pairs of atoms, whose strength goes by their elements, their numbers of neighbours and their estimated charges, and a term for triples. For many elements the pairs' strength can change abruptly with the number of neighbours, which put steps of up to 40 meV per atom in the energies of their measured crystals as we scaled the cells. Such steps turned up with Be, Na, Mg, K, Ca, Cr, Mn, Fe, Co, Ni, Rb, Sr, Tc, Ru, Pd, In, Sn, Cs, Ba, Eu, Re, Os, Tl and Pb, though seldom with some of them. Smaller ones, of up to about 7 meV per atom, also turned up with some of the other elements, most often Mo and W."}, "notes": ["The dispersion term of r²SCAN+D4 can change abruptly with an atom's number of neighbours. As we scaled measured crystals' cells, this put steps of up to 8 meV per atom in the energies of some with In. We didn't check this crystal or its elements' references for such a step. One could make its cell and energy wrong."], "values": {"volume_Å3_per_atom": 20.96, "density_g_per_cm3": 4.8, "formation_energy_eV_per_atom": -0.64, "band_gap_eV": 0.4, "least_direct_gap_eV": 0.4, "magnetic_order": "none"}, "structure": {"cell": {"a": 5.498, "c": 11.098}, "sites": [["Cu", "4a", 0, 0, 0], ["In", "4b", 0, 0, 0.5], ["S", "8d", 0.2213, 0.25, 0.125]], "relaxed_in": "r²SCAN+D4", "starting_structure": "a measured one from the Crystallography Open Database", "before_relaxation": {"space_group": "I-42d", "cell": {"a": 5.523, "c": 11.12}, "sites": [["Cu", "4a", 0, 0, 0], ["In", "4b", 0, 0, 0.5], ["S", "8d", 0.214, 0.25, 0.125]]}}, "measured": ["Measured at an unlisted temperature: a = 5.523 Å and c = 11.120 Å (Brandt et al., Solid State Communications, 1973; COD 9009929). The relaxed volume is 1.1% smaller. In the measured cell, the relaxed fractional coordinates put every atom within 0.04 Å of its measured place."], "notes_on_the_results": {"notes": ["Relaxed CuInS₂: space group I-42d, 8 atoms in the primitive cell, 20.96 Å³ per atom, 4.80 g/cm³", "Neighbours: Cu has 4 S at 2.30 Å [CuS₄ tetrahedron]. In has 4 S at 2.48 Å [InS₄ tetrahedron]. S has 2 Cu at 2.30 Å and 2 In at 2.48 Å. The shortest Cu–In distance is 3.89 Å, Cu–Cu 3.91 Å and In–In 3.91 Å.", "Formation energy: −0.640 eV per atom, from fcc Cu (space group Fm-3m), fcc In (space group Fm-3m, not its usual form) and orthorhombic S₈ (space group Fddd).", "Magnetism: no moments survive from a start with parallel spins.", "Band gap (r²SCAN+D4): 0.40 eV, direct, at Γ."]}, "run_times": {"this_calculation": ["r²SCAN+D4 single point, 5 runs (8 atoms): from 2 s (75 k-points, light settings) to 23 s (75 k-points, spin-polarised) on 4 vCPUs, summing to 59 s.", "r²SCAN+D4 relaxation (8 atoms, 147 k-points, 4 steps): 20 s on 4 vCPUs (AMD EPYC).", "r²SCAN+D4 single point with band energies, 2 runs (8 atoms, 147 k-points): 5 s (bands at 3 k-points) and 17 s (bands at 90 k-points) on 4 vCPUs (AMD EPYC).", "Together these used 6.7 vCPU-minutes."]}}